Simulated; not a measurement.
{"formula": "Mg2CrO2(BO3)", "space_group": "Pbam", "property": "relaxed structure and formation energy", "method": {"name": "r²SCAN+U (U = 1 eV on Cr)", "program": "dft", "known_error": "On oxides and halides with a U in our tests, it missed measured formation enthalpies by 0.03 eV per atom and volumes by 1% on average. Its competing phases and elements may have used one too. Put on one zero, their energies agreed within 0.13 meV per atom in nine of ten, but about one magnetic run in fifty ended in another state."}, "notes": ["A learned potential took the relaxation's first steps, and DFT finished it. No distortion of lower symmetry was looked for, except any that an order of spins or orbitals brings, so the crystal may be unstable against one.", "The hull is built from a list of measured and predicted phases of these elements, in the same method. Most of those were relaxed by a learned potential and then loosely by DFT, which in a few left the potential's cell as it was.", "The energies of the metals with a U, and of O₂, F₂ and Cl₂, each have a shift that is fitted to measured formation enthalpies.", "A label such as Mg1 counts that element's sites, in the structure's order.", "The formation energy is relative to hcp Mg, Cr's fitted energy, α-rhombohedral B and O₂'s fitted energy.", "Our list of phases has no other structure of this formula, so none was compared.", "Its gap is called direct or indirect in the zone of the magnetic cell, which is twice as large as the crystal's primitive cell and folds its bands.", "In our tests on oxides, the gap in r²SCAN with a U missed measured ones by 0.5 eV on average, and was about as often too wide as too narrow.", "r²SCAN+U can choose the wrong magnetic order, or give one to a crystal that really has none."], "values": {"formation_energy_eV_per_atom": -2.842, "energy_above_hull_meV_per_atom": 0, "band_gap_eV": 3.43, "gap_is_direct": false, "least_direct_gap_eV": 3.54, "density_g_per_cm3": 3.78, "volume_Å3_per_atom": 9.33, "magnetic_order": "antiferromagnetic", "kind_of_order_is_decided_in_this_method": true, "net_moment_μB_per_formula_unit": 0.0, "dimensions_of_bonding": 3, "is_polar": false, "nearest_neighbours_Å": {"B–O": 1.37, "Cr–O": 1.96, "Mg–O": 1.96}, "neighbours": {"Mg1, Mg2 and Mg3": "6 O at 1.96 to 2.13 Å [MgO₆ octahedron, angles 81 to 98°]", "Cr": "6 O (2 at 1.96, 2 at 2.03 and 2 at 2.06 Å) [CrO₆ octahedron, angles 83 to 99°]", "B": "3 O (1 at 1.37 and 2 at 1.39 Å)", "O1": "2 Mg at 1.96 and 2.00 Å and 2 Cr at 1.96 Å", "O2": "2 Cr at 2.03 Å and 3 Mg (1 at 2.06 and 2 at 2.08 Å)", "O3": "1 B at 1.37 Å and 3 Mg (1 at 2.06 and 2 at 2.10 Å)", "O4 and O5": "1 B at 1.39 Å, 1 Cr at 2.06 Å and 2 Mg at 2.11 to 2.13 Å"}, "shortest_distances_of_other_pairs_Å": {"Mg–Cr": 2.76, "Mg–Mg": 2.99, "Cr–Cr": 2.99}, "lowest_mixture_of_other_formulas": [{"formula": "Mg3(BO3)2", "space_group": "Pnnm", "share_of_atoms": 0.611, "formation_energy_eV_per_atom": -2.965, "structure_is_from": "the Materials Project"}, {"formula": "MgCr2O4", "space_group": "Fd-3m", "share_of_atoms": 0.389, "formation_energy_eV_per_atom": -2.621, "structure_is_from": "the Materials Project"}], "energy_above_that_mixture_meV_per_atom": -12}, "structure": {"cell": {"a": 9.244, "b": 12.16, "c": 2.989}, "sites": [["Mg", "2a", 0, 0, 0], ["Mg", "2d", 0, 0.5, 0.5], ["Mg", "4g", -0.0001, 0.2809, 0], ["Cr", "4h", 0.2407, 0.887, 0.5], ["B", "4h", 0.2299, 0.1401, 0.5], ["O", "4g", 0.1086, 0.8573, 0], ["O", "4g", 0.1194, 0.4237, 0], ["O", "4h", 0.1224, 0.6418, 0.5], ["O", "4h", 0.1517, 0.0423, 0.5], ["O", "4h", 0.1537, 0.2383, 0.5]], "relaxed_in": "r²SCAN+U (U = 1 eV on Cr)", "before_relaxation": {"source": "a guess, made by putting other elements into another crystal's structure, and relaxing or resizing it with learned potentials", "space_group": "Pbam", "cell": {"a": 9.219, "b": 12.136, "c": 3.001}, "sites": [["Mg", "2a", 0, 0, 0], ["Mg", "2d", 0, 0.5, 0.5], ["Mg", "4g", 0.0001, 0.281, 0], ["Cr", "4h", 0.2406, 0.8869, 0.5], ["B", "4h", 0.2297, 0.14, 0.5], ["O", "4g", 0.1094, 0.8572, 0], ["O", "4g", 0.12, 0.4239, 0], ["O", "4h", 0.1221, 0.6421, 0.5], ["O", "4h", 0.1516, 0.0418, 0.5], ["O", "4h", 0.1528, 0.2384, 0.5]]}}, "notes_on_the_results": {"notes": ["Through its 6 O, Mg1 shares edges with 2 Mg and 4 Cr, and corners with 2 Mg (Mg–O–Mg 119°) and 4 B. Through its 6 O, Mg2 shares edges with 6 Mg and 2 Cr, and corners with 4 Cr and 2 B. Through its 6 O, Mg3 shares edges with 4 Mg and 2 Cr, and corners with 1 Mg (Mg–O–Mg 119°), 2 Cr and 4 B. Through its 6 O, Cr shares edges with 5 Mg and 2 Cr, and corners with 4 Mg and 2 B. Through its 3 O, B shares corners with 7 Mg and 2 Cr.", "The relaxed crystal is itself among the listed phases, one built by analogy with a form of Mg₂FeBO₅.", "Occupations of the d shells' natural orbitals, out of 1 for each spin, with U = 1 eV on Cr: Cr, majority 0.99, 0.98 × 2, 0.32, 0.28 and minority 0.25, 0.22, 0.09 × 2, 0.08."]}, "run_times": {"relaxation_and_ground_state": ["The learned potential PET-OMat, first guess at the structure, which DFT may not use (36 atoms): 12 s on 4 vCPUs (Intel Xeon).", "r²SCAN+U single point, 6 runs (36 atoms): from 21 s (28 k-points, light settings) to 41 s (28 k-points, spin-polarised, light settings) on 4 vCPUs (AMD EPYC), summing to 3.2 min.", "r²SCAN+U single point, 15 runs (spin-polarised): from 9 s (36 atoms, 28 k-points, light settings) to 45 s (36 atoms, 120 k-points) on 16 vCPUs (AMD EPYC), summing to 5.5 min.", "r²SCAN+U relaxation, 2 runs (spin-polarised): 21 s (36 atoms, 28 k-points, 6 steps) and 28 s (72 atoms, 16 k-points, 5 steps) on 16 vCPUs (AMD EPYC).", "r²SCAN+U single point with band energies, 2 runs (72 atoms, 60 k-points, spin-polarised): 55 s (bands at 18 k-points) and 93 s (bands at 55 k-points) on 16 vCPUs (AMD EPYC).", "Together these used 2.6 vCPU-hours."]}}